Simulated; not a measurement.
{"formula": "Bi2O(SO4)2", "space_group": "P-1", "property": "Seebeck coefficient against doping and temperature", "of": {"carriers": "holes"}, "method": {"name": "Boltzmann equation at a constant relaxation time, on r²SCAN's bands with spin–orbit coupling", "program": "The DFT code and BoltzTraP2 26.3.1", "known_error": "In our only tests with gaps over 1 eV in r²SCAN, on three oxides and TiCoSb, whose gaps reach 2.2 eV, it fell short of all 14 measured coefficients, typically by a third. Our checks add no k-points between the lines that a note describes, so a value can occasionally be off by several times what they show, above all where many bands cross near an edge, as in a supercell."}, "notes": ["Each mass is that of one parabolic band with as many holes and the same conductivity or Seebeck coefficient.", "The values without an axis are for grains of all orientations side by side. In so low a symmetry the axes are the conductivity's principal ones, which are found anew at each doping and temperature.", "While one sign of carrier conducts, the coefficient depends on how the relaxation time changes with energy, and not on its length. The second set of values has scattering in proportion to the density of states, which in doped crystals missed measurements by more, nearly always falling short, and sometimes had the wrong sign.", "Doping only moves the Fermi level in the static crystal's bands, which is crude at 10²¹ per cm³. Phonon drag and polarons are left out, and whether the crystal can be so doped or so heated isn't calculated.", "The remaining notes are on the crystal's structure and ground state.", "With spin–orbit coupling a gap in r²SCAN is usually too narrow, so it needn't be nearer the real one than the gap without."], "caution": "Some of these results are doubtful; see the notes after them.", "structure": {"cell": {"a": 6.752, "b": 11.268, "c": 14.283, "alpha": 79.68, "beta": 88.19, "gamma": 89.53}, "sites": [["Bi", "2i", 0.1561, 0.0062, 0.3629], ["Bi", "2i", 0.1679, 0.4571, 0.8447], ["Bi", "2i", 0.2242, 0.1359, 0.8696], ["Bi", "2i", 0.2493, 0.3676, 0.6217], ["Bi", "2i", 0.321, 0.2688, 0.0888], ["Bi", "2i", 0.3195, 0.7034, 0.6257], ["S", "2i", 0.1844, 0.8133, 0.8141], ["S", "2i", 0.2005, 0.314, 0.3298], ["S", "2i", 0.2562, 0.6675, 0.401], ["S", "2i", 0.263, 0.9462, 0.1152], ["S", "2i", 0.3176, 0.5728, 0.0793], ["S", "2i", 0.3354, 0.0822, 0.5839], ["O", "2i", 0.0215, 0.7765, 0.8841], ["O", "2i", 0.0411, 0.2915, 0.404], ["O", "2i", 0.0951, 0.5971, 0.3708], ["O", "2i", 0.1068, 0.8897, 0.0689], ["O", "2i", 0.1071, 0.8706, 0.7199], ["O", "2i", 0.1293, 0.3758, 0.2386], ["O", "2i", 0.1633, 0.6255, 0.1334], ["O", "2i", 0.1832, 0.7876, 0.4147], ["O", "2i", 0.1959, 0.0097, 0.5352], ["O", "2i", 0.1947, 0.3043, 0.7694], ["O", "2i", 0.1811, 0.9776, 0.206], ["O", "2i", 0.2153, 0.1269, 0.6594], ["O", "2i", 0.2266, 0.4677, 0.042], ["O", "2i", 0.2326, 0.2783, 0.9486], ["O", "2i", 0.2533, 0.5237, 0.6871], ["O", "2i", 0.2906, 0.1943, 0.3148], ["O", "2i", 0.2959, 0.703, 0.7941], ["O", "2i", 0.3245, 0.06, 0.0509], ["O", "2i", 0.3233, 0.8918, 0.8497], ["O", "2i", 0.327, 0.6018, 0.4952], ["O", "2i", 0.3646, 0.3808, 0.3634], ["O", "2i", 0.3842, 0.6607, 0.9955], ["O", "2i", 0.4159, 0.1832, 0.5157], ["O", "2i", 0.4225, 0.6781, 0.3308], ["O", "2i", 0.4301, 0.8624, 0.135], ["O", "2i", 0.4826, 0.5243, 0.1399], ["O", "2i", 0.4943, 1.0007, 0.6275]], "relaxed_in": "r²SCAN", "starting_structure": "a measured one from the Crystallography Open Database"}, "values": {"net_doping_per_cm3": [1e+18, 1e+19, 1e+20, 1e+21], "seebeck_coefficient_microvolt_per_K": {"300 K": [701, 503, 305, 120], "600 K": [772, 573, 375, 181], "900 K": [807, 609, 410, 213]}, "seebeck_coefficient_with_scattering_by_density_of_states_microvolt_per_K": {"300 K": [699, 501, 303, 113], "600 K": [762, 563, 365, 169], "900 K": [796, 597, 399, 201]}, "seebeck_coefficient_by_axis_microvolt_per_K": {"best conducting": {"300 K": [696, 497, 301, 128], "600 K": [780, 581, 384, 191], "900 K": [816, 617, 419, 222]}, "second": {"300 K": [697, 499, 299, 99], "600 K": [752, 554, 356, 160], "900 K": [787, 589, 390, 193]}, "third": {"300 K": [738, 539, 339, null], "600 K": [778, 579, null, null], "900 K": [null, null, null, null]}}, "conductivity_over_relaxation_time_1e18_per_ohm_m_s": {"300 K": [0.0014, 0.014, 0.14, 1.1], "600 K": [0.00097, 0.0097, 0.096, 0.86], "900 K": [0.00076, 0.0076, 0.076, 0.7]}, "conductivity_over_relaxation_time_by_axis_1e18_per_ohm_m_s": {"best conducting": {"300 K": [0.0024, 0.024, 0.23, 1.8], "600 K": [0.0017, 0.017, 0.17, 1.5], "900 K": [0.0014, 0.014, 0.14, 1.3]}, "second": {"300 K": [0.0013, 0.013, 0.13, 0.97], "600 K": [0.00082, 0.0082, 0.081, 0.68], "900 K": [0.00059, 0.0059, 0.058, 0.52]}, "third": {"300 K": [0.00052, 0.0052, 0.052, null], "600 K": [0.00042, 0.0042, null, null], "900 K": [null, null, null, null]}}, "fermi_level_below_the_valence_band_top_eV": {"300 K": [-0.17, -0.11, -0.05, 0.03], "600 K": [-0.38, -0.26, -0.14, -0.01], "900 K": [-0.61, -0.43, -0.25, -0.06]}, "conductivity_mass_in_electron_masses": {"300 K": [20, 20, 20, 26], "600 K": [29, 29, 29, 33], "900 K": [37, 37, 37, 40]}, "seebeck_mass_in_electron_masses": {"300 K": [5.0, 5.0, 4.9, 4.5], "600 K": [4.3, 4.3, 4.3, 4.1], "900 K": [3.8, 3.8, 3.8, 3.6]}, "highest_power_factor_over_relaxation_time_1e10_W_per_m_K2_s": {"300 K": 1.8, "600 K": 2.8, "900 K": 3.2}, "doping_at_that_power_factor_per_cm3": {"300 K": 4e+20, "600 K": 1e+21, "900 K": 1e+21}, "seebeck_coefficient_at_that_power_factor_microvolt_per_K": {"300 K": 186, "600 K": 184, "900 K": 213}, "gap_of_these_bands_eV": 3.5}, "ground_state": {"method": "r²SCAN", "program": "dft", "energy_above_hull_meV_per_atom": 0, "magnetic_order": "none"}, "notes_on_the_results": {"notes": ["The holes are so heavy that they may hop rather than move in bands, which the calculation assumes.", "The bands have a gap of 3.50 eV, against a gap of 4.37 eV without spin–orbit coupling.", "The sums count the calculated bands' states within 1.2 eV of the band edges, with BoltzTraP2's limit on the Fermi function's argument (fd._FD_XMAX) set to 60. For the second set, our script finds the mean squared velocity at each energy in bins of 0.005 meV, on up to eight randomly shifted k-meshes.", "BoltzTraP2 interpolated the bands from 194 k-points that symmetry leaves distinct, and misses further points near the edges by about 2 meV. The crystal's lattice planes lie up to 14.0 Å apart, so each k-point near a band edge was put on a line of 16 across the zone, at right angles to those planes. As a check, the sums were repeated with lines of half as many, and with a Fourier series that is smoother from one line to the next, each time with other random shifts. That changes the given tables of Seebeck coefficients and conductivities by 5% or less, with a coefficient's size taken as at least 86 μV/K and at most 500. Any that it changes by over 5%, or doesn't give, is null, as is an axis's coefficient wherever its conductivity is. So is any mass or power factor that rests on one, or itself changes by over 10%, or whose best doping isn't settled.", "The highest power factor is sought among the dopings of 10¹⁷ to 10²¹ per cm³ that give the coefficient the carriers' own sign, and leave the Fermi level within 0.5 eV of the gap. At 900 K it is still rising at one of those limits.", "The remaining notes are on the crystal's structure and ground state.", "The ground state's band edges weren't searched for again with spin–orbit coupling, so its gap with that may be too wide.", "Without spin–orbit coupling, a wide gap in r²SCAN of an oxide of Bi is typically within about 10% of the measured edge of absorption."]}, "run_times": {"this_property": ["r²SCAN+SOC single point with band energies, 2 runs (78 atoms, 12 k-points): 4.3 min (bands at 26 k-points) and 8.0 min (bands at 40 k-points) on 16 vCPUs (Intel Xeon).", "r²SCAN+SOC single point with band energies, 3 runs (78 atoms, 12 k-points, bands at 58 k-points): 6.3 to 16 min each on 16 vCPUs (Intel Xeon), summing to 35 min.", "BoltzTraP2, band interpolation and Boltzmann transport, 3 runs (78 atoms, 50 bands): from 22 s (98 irreducible k-points) to 41 s (194 irreducible k-points) on 4 vCPUs (AMD EPYC), summing to 1.7 min.", "Together these used 13 vCPU-hours."]}}